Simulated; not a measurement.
{"series": "A free film of tetragonal (P4₂/nmc) Hf0.5Zr0.5O2 with (101) faces, 6 layers of cations thick, at its crystal's own lattice, bare", "what_changes": "the cell, in which a larger one allows more reconstructions", "about": "These values are gathered from the members' own records, and the series may have further members that aren't given here. A pair of members is compared in the methods that have both. The methods disagree on it if two put it in opposite orders, each by more than any stated margin, and it's otherwise too close to tell if one is within that margin. Signs are counted likewise. A percentage is null where the mean size is within the margin. Agreement between methods doesn't show that they're right.", "quantities": [{"quantity": "the mean surface energy of its two faces, in J/m²", "methods_and_checks": ["Single points, in VASP unless another code is named, on r²SCAN+rVV10 structures that the learned potential PET-MAD searched, at 0 K with static nuclei. One-shot HSE06 is HSE06's energy and levels on r²SCAN+rVV10's orbitals, without self-consistency. r²SCAN+rVV10's bare surface energies, as means over Wulff shapes, against 17 measured on oxides, nearly all by calorimetry on powders: 28% off on average (our mark is 25%), and 7 are too large in size; the changes between them are 79% off (mark 50%), and 37 of 49 go the right way. This missed our marks. The measurements disagree too: monoclinic ZrO2 has 3.45 J/m² by its heat of solution (Radha et al., 2009), and 1.93 by that of adsorbing water (Drazin and Castro, 2015). r²SCAN+rVV10's shifts of the outer atoms, against 18 from diffraction on TiO2, Al2O3, MgO and ZnO: 64% off on average (our mark is 40%), and 12 are too large in size; 16 of 18 have the right sign. This missed our marks. A search with twice the effort, from another seed, found a lower form, by over 0.02 J/m², in 0 of 40 bare films that keep their phase. The largest gain was 0.00 J/m², or 0% of their mean surface energy. The records give the forms so found, but a film with no such start may have missed as much."], "members": [{"member": "1×1", "r²SCAN+rVV10": 1.509, "r²SCAN": 1.277, "PBEsol": 1.217, "LDA": 1.443, "one-shot HSE06": 1.177}, {"member": "1×2", "note": "A film that we count as having left this phase is 0.01 J/m² lower in r²SCAN+rVV10.", "r²SCAN+rVV10": 1.488, "r²SCAN": 1.25, "PBEsol": 1.191, "LDA": 1.423, "one-shot HSE06": 1.14}], "agreement": {"margin": 0.02, "all methods": {"on_each_member's_sign": {"agree": 2, "disagree": 0}, "on_each_pair's_order": {"agree": 0, "disagree": 0, "too_close_to_tell": 1}}, "r²SCAN against r²SCAN+rVV10": {"on_each_member's_sign": {"agree": 2, "disagree": 0}, "on_each_pair's_order": {"agree": 1, "disagree": 0}, "mean_difference": -0.235, "mean_absolute_difference_as_percent_of_the_mean_size": 15.7, "mean_absolute_difference_in_changes_between_members_as_percent_of_their_mean_size": 28.6}, "PBEsol against r²SCAN+rVV10": {"on_each_member's_sign": {"agree": 2, "disagree": 0}, "on_each_pair's_order": {"agree": 1, "disagree": 0}, "mean_difference": -0.294, "mean_absolute_difference_as_percent_of_the_mean_size": 19.7, "mean_absolute_difference_in_changes_between_members_as_percent_of_their_mean_size": 23.8}, "LDA against r²SCAN+rVV10": {"on_each_member's_sign": {"agree": 2, "disagree": 0}, "on_each_pair's_order": {"agree": 0, "disagree": 0, "too_close_to_tell": 1}, "mean_difference": -0.0655, "mean_absolute_difference_as_percent_of_the_mean_size": 4.4, "mean_absolute_difference_in_changes_between_members_as_percent_of_their_mean_size": 4.8}, "one-shot HSE06 against r²SCAN+rVV10": {"on_each_member's_sign": {"agree": 2, "disagree": 0}, "on_each_pair's_order": {"agree": 1, "disagree": 0}, "mean_difference": -0.34, "mean_absolute_difference_as_percent_of_the_mean_size": 22.7, "mean_absolute_difference_in_changes_between_members_as_percent_of_their_mean_size": 76.2}}}, {"quantity": "the film's energy over the compound's usual crystal, in meV per cation", "methods_and_checks": ["Single points, in VASP unless another code is named, on r²SCAN+rVV10 structures that the learned potential PET-MAD searched, at 0 K with static nuclei. One-shot HSE06 is HSE06's energy and levels on r²SCAN+rVV10's orbitals, without self-consistency. r²SCAN+rVV10's bare surface energies, as means over Wulff shapes, against 17 measured on oxides, nearly all by calorimetry on powders: 28% off on average (our mark is 25%), and 7 are too large in size; the changes between them are 79% off (mark 50%), and 37 of 49 go the right way. This missed our marks. The measurements disagree too: monoclinic ZrO2 has 3.45 J/m² by its heat of solution (Radha et al., 2009), and 1.93 by that of adsorbing water (Drazin and Castro, 2015). r²SCAN+rVV10's shifts of the outer atoms, against 18 from diffraction on TiO2, Al2O3, MgO and ZnO: 64% off on average (our mark is 40%), and 12 are too large in size; 16 of 18 have the right sign. This missed our marks. A search with twice the effort, from another seed, found a lower form, by over 0.02 J/m², in 0 of 40 bare films that keep their phase. The largest gain was 0.00 J/m², or 0% of their mean surface energy. The records give the forms so found, but a film with no such start may have missed as much."], "members": [{"member": "1×1", "r²SCAN+rVV10": 448.7, "r²SCAN": 413.6, "PBEsol": 392.1, "LDA": 423.0, "one-shot HSE06": 401.8}, {"member": "1×2", "note": "A film that we count as having left this phase is 0.01 J/m² lower in r²SCAN+rVV10.", "r²SCAN+rVV10": 443.9, "r²SCAN": 407.2, "PBEsol": 385.9, "LDA": 418.3, "one-shot HSE06": 393.3}], "agreement": {"margin": 3.0, "all methods": {"on_each_member's_sign": {"agree": 2, "disagree": 0}, "on_each_pair's_order": {"agree": 1, "disagree": 0}}, "r²SCAN against r²SCAN+rVV10": {"on_each_member's_sign": {"agree": 2, "disagree": 0}, "on_each_pair's_order": {"agree": 1, "disagree": 0}, "mean_difference": -35.9, "mean_absolute_difference_as_percent_of_the_mean_size": 8.0, "mean_absolute_difference_in_changes_between_members_as_percent_of_their_mean_size": 33.3}, "PBEsol against r²SCAN+rVV10": {"on_each_member's_sign": {"agree": 2, "disagree": 0}, "on_each_pair's_order": {"agree": 1, "disagree": 0}, "mean_difference": -57.3, "mean_absolute_difference_as_percent_of_the_mean_size": 12.8, "mean_absolute_difference_in_changes_between_members_as_percent_of_their_mean_size": 29.2}, "LDA against r²SCAN+rVV10": {"on_each_member's_sign": {"agree": 2, "disagree": 0}, "on_each_pair's_order": {"agree": 1, "disagree": 0}, "mean_difference": -25.6, "mean_absolute_difference_as_percent_of_the_mean_size": 5.7, "mean_absolute_difference_in_changes_between_members_as_percent_of_their_mean_size": 2.1}, "one-shot HSE06 against r²SCAN+rVV10": {"on_each_member's_sign": {"agree": 2, "disagree": 0}, "on_each_pair's_order": {"agree": 1, "disagree": 0}, "mean_difference": -48.7, "mean_absolute_difference_as_percent_of_the_mean_size": 10.9, "mean_absolute_difference_in_changes_between_members_as_percent_of_their_mean_size": 77.1}}}, {"quantity": "the film's gap, in eV", "methods_and_checks": ["Single points, in VASP unless another code is named, on r²SCAN+rVV10 structures that the learned potential PET-MAD searched, at 0 K with static nuclei. One-shot HSE06 is HSE06's energy and levels on r²SCAN+rVV10's orbitals, without self-consistency. The crystals' ionisation energies in HSE06, one-shot or self-consistent, against 9 from photoemission on oxides and GaN: 7% off on average (our mark is 10%), and 3 are too large in size; the changes between them are 71% off (mark 50%), and 24 of 27 go the right way. This missed our marks. A search with twice the effort, from another seed, found a lower form, by over 0.02 J/m², in 0 of 40 bare films that keep their phase. The largest gain was 0.00 J/m², or 0% of their mean surface energy. The records give the forms so found, but a film with no such start may have missed as much. One-shot gaps are wider than self-consistent ones by 10% in TiO2, 32% in CeO2, and within 5% of them in our other compounds that had both."], "members": [{"member": "1×1", "r²SCAN+rVV10": 4.37, "one-shot HSE06": 5.63}, {"member": "1×2", "note": "A film that we count as having left this phase is 0.01 J/m² lower in r²SCAN+rVV10.", "r²SCAN+rVV10": 4.57, "one-shot HSE06": 5.82}], "agreement": {"margin": 0.05, "one-shot HSE06 against r²SCAN+rVV10": {"on_each_member's_sign": {"agree": 2, "disagree": 0}, "on_each_pair's_order": {"agree": 1, "disagree": 0}, "mean_difference": 1.25, "mean_absolute_difference_as_percent_of_the_mean_size": 28.1, "mean_absolute_difference_in_changes_between_members_as_percent_of_their_mean_size": 5.0}}}, {"quantity": "the crystal's ionisation energy through the film's faces, as their mean, in eV", "methods_and_checks": ["Single points, in VASP unless another code is named, on r²SCAN+rVV10 structures that the learned potential PET-MAD searched, at 0 K with static nuclei. One-shot HSE06 is HSE06's energy and levels on r²SCAN+rVV10's orbitals, without self-consistency. The crystals' ionisation energies in HSE06, one-shot or self-consistent, against 9 from photoemission on oxides and GaN: 7% off on average (our mark is 10%), and 3 are too large in size; the changes between them are 71% off (mark 50%), and 24 of 27 go the right way. This missed our marks. A search with twice the effort, from another seed, found a lower form, by over 0.02 J/m², in 0 of 40 bare films that keep their phase. The largest gain was 0.00 J/m², or 0% of their mean surface energy. The records give the forms so found, but a film with no such start may have missed as much. One-shot gaps are wider than self-consistent ones by 10% in TiO2, 32% in CeO2, and within 5% of them in our other compounds that had both."], "members": [{"member": "1×1", "r²SCAN+rVV10": 7.62, "one-shot HSE06": 8.32}, {"member": "1×2", "note": "A film that we count as having left this phase is 0.01 J/m² lower in r²SCAN+rVV10.", "r²SCAN+rVV10": 7.57, "one-shot HSE06": 8.27}], "agreement": {"margin": 0.05, "one-shot HSE06 against r²SCAN+rVV10": {"on_each_member's_sign": {"agree": 2, "disagree": 0}, "on_each_pair's_order": {"agree": 0, "disagree": 0, "too_close_to_tell": 1}, "mean_difference": 0.7, "mean_absolute_difference_as_percent_of_the_mean_size": 9.2, "mean_absolute_difference_in_changes_between_members_as_percent_of_their_mean_size": null}}}, {"quantity": "the mean surface stress, in N/m", "methods_and_checks": ["Single points, in VASP unless another code is named, on r²SCAN+rVV10 structures that the learned potential PET-MAD searched, at 0 K with static nuclei. One-shot HSE06 is HSE06's energy and levels on r²SCAN+rVV10's orbitals, without self-consistency. It hasn't been checked against measurements. A search with twice the effort, from another seed, found a lower form, by over 0.02 J/m², in 0 of 40 bare films that keep their phase. The largest gain was 0.00 J/m², or 0% of their mean surface energy. The records give the forms so found, but a film with no such start may have missed as much."], "members": [{"member": "1×1", "r²SCAN+rVV10": 5.29}, {"member": "1×2", "note": "A film that we count as having left this phase is 0.01 J/m² lower in r²SCAN+rVV10.", "r²SCAN+rVV10": 3.96}]}]}